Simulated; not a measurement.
{"formula": "Cs2PdAs2", "space_group": "Cmcm", "property": "lattice thermal conductivity", "of": {"temperature_K": 600}, "method": {"name": "the phonons' Boltzmann equation with three-phonon, four-phonon and isotope scattering, and wave-like tunnelling between branches, on forces from r²SCAN+rVV10", "program": "The DFT code, phono3py 4.13 and FourPhonon 1.3, with our own scripts for the force constants", "known_error": "In our tests near 300 K, some in PBEsol, crystals that were too anharmonic for this method or had imaginary modes came out at 0.3 to 4 times the measured value."}, "notes": ["The crystal is taken as perfectly ordered, and any mixing of its elements on one kind of site, as in a solid solution, would usually lower the conductivity, and greatly if their masses differ widely.", "An element's sites are numbered in the order in which the structure lists them.", "Wavevectors q are in the reciprocal axes of the conventional cell. After ≡ comes the shortest equivalent one."], "caution": "Some of these results are doubtful; see the notes after them.", "values": {"conductivity_W_per_m_K": null}, "structure": {"cell": {"a": 6.997, "b": 14.956, "c": 6.332}, "sites": [["Cs", "4c", 0, 0.2081, 0.25], ["Cs", "4c", 0, 0.5893, 0.25], ["Pd", "4a", 0, 0, 0], ["As", "8g", 0.1714, 0.8979, 0.25]], "relaxed_in": "r²SCAN+rVV10", "starting_structure": "a calculated one from the Materials Project"}, "ground_state": {"method": "r²SCAN+rVV10", "program": "dft", "energy_above_hull_meV_per_atom": 0, "magnetic_order": "none"}, "notes_on_the_results": {"notes": ["The conductivity isn't settled, since in displacements as large as thermal motion's at 600 K the cubic forces are 32.7% of the harmonic ones, and we trust force constants of the lattice at rest only up to 30%. Its phonons' widths are on average 7.8% of their frequencies. The fitted force constants give no imaginary phonon.", "The solution itself came to 0.38 W/(m K), as a mean over directions. That and the figures below may be far off, and count as no values. In our tests, crystals that were too anharmonic mostly came out at 0.4 to 0.9 times their measured conductivities, but CuI at 4 times. The force constants were fitted to the forces in 128 randomly displaced supercells, with Born charges found by perturbation theory with r²SCAN.", "By direction, the solution came to 0.35 W/(m K) along a, 0.28 along b and 0.50 along c.", "The heat capacity is 1.24 MJ/(m³ K). In displacements as large as classical thermal motion's, the cubic forces are 33% of the harmonic ones. The strongest bonds set that figure, which says little of a loosely held atom. Over all the modes, most of which carry little heat, the phonons' widths are on average 7.8% of their frequencies, and would be 4.4% without four-phonon scattering. Four-phonon collisions make 25% of the scattering of those that carry the heat.", "Half of the heat is carried by phonons below 26 cm⁻¹, and nine tenths below 65, in a spectrum that reaches 291 and whose widest gap runs from 235 to 282. Half is carried by free paths of over 4.3 nm, in modes that hold 1.7% of the heat capacity. Half is carried by phonons that are faster than 1.3 km/s, and half by those that live longer than 3.2 ps. These medians follow whichever modes still carry the heat, so more scattering can raise them.", "By frequency, in steps of 10 cm⁻¹ from zero, the shares of the heat are 10, 25, 23, 14, 7, 7, 6, 3 and 1%, with 4% above 90. By branch, counted from the lowest at each wavevector, the first 6 carry 23, 25, 22, 2, 2 and 3%, and the other 24 together 22%.", "These are the 8 modes with the largest shares of the heat on this mesh of 990 wavevectors, each with its number of equivalent wavevectors, its frequency, speed and lifetime, and their joint share: branch 1 at q = (0, 1/5, 0), ×2, 6 cm⁻¹, 1.4 km/s, 68 ps, 2.0%; branch 3 at q = (0, 0, 1/11), ×2, 14 cm⁻¹, 2.9 km/s, 14 ps, 1.9%; branch 3 at q = (0, 1/5, 1/11), ×4, 18 cm⁻¹, 2.7 km/s, 9.6 ps, 1.9%; branch 2 at q = (0, 0, 1/11), ×2, 7 cm⁻¹, 1.5 km/s, 50 ps, 1.9%; branch 3 at q = (1/9, 1/5, 1/11), ×8, 22 cm⁻¹, 2.4 km/s, 5.7 ps, 1.8%; branch 3 at q = (0, 1/5, 0), ×2, 10 cm⁻¹, 2.3 km/s, 22 ps, 1.7%; branch 3 at q = (1/9, 0, 0), ×2, 14 cm⁻¹, 2.6 km/s, 13 ps, 1.7%; branch 2 at q = (1/9, 1/5, 1/11), ×8, 14 cm⁻¹, 1.7 km/s, 9.2 ps, 1.4%. The modes nearest Γ also stand for the longer waves that the mesh misses, so their shares, and those of the lowest frequencies, depend on the mesh. The four-phonon rates are sampled at random, so the lifetime and share of a mode that is scattered mostly that way can be far off.", "It would be 31% higher without four-phonon scattering, the same with one isotope of each element, and the same by relaxation times. Tunnelling between modes gives 28% of it, or 0.11 W/(m K), which is left out of the shares of the heat above. Our own correction for the longest sound waves, which phono3py's mesh samples poorly, gives 7% of the conductivity. In grains of 100 nm, whose walls scatter every phonon, it is 0.35 W/(m K), or 92% as much. That includes 0.11 W/(m K) of tunnelling, which was calculated again with the walls' scattering added to the modes' widths. Of the heat in those grains, tunnelling aside, half is carried below 28 cm⁻¹ and nine tenths below 67, and the lowest three branches carry 68%. With tunnelling, the conductivity within such a grain is 0.33 W/(m K) along a, 0.25 along b and 0.47 along c. Tunnelling isn't calculated again for the mean values without four-phonon scattering and with one isotope of each element, but is held at 0.11 W/(m K).", "By the fitted force constants, the lowest optical mode at Γ is 41 cm⁻¹, moving the atoms mostly along a, with 87% of its kinetic energy on Cs (57% on Cs2 and 30% on Cs1) and 13% on As; and the lowest mode of the waves that double the cell, at the zone-boundary point q = (1, 0, 0) ≡ (0, 1, 0), is 23 cm⁻¹, moving the atoms mostly along c, with 40% of its kinetic energy on Cs (20% on Cs1 and 20% on Cs2), 34% on As and 26% on Pd. Under 40 cm⁻¹ the fit can be off by tens of cm⁻¹, and can hide a weak instability. A mode can be low because its atoms are heavy, so these shares needn't show which atom is held most loosely.", "At 600 K its phonons are strongly damped. Heat then also shifts their frequencies, which is left out, and can change the value by a third or more.", "A separate calculation of its harmonic spectrum, by frozen waves, found no imaginary mode at its own wavevectors.", "The remaining notes are on the crystal's structure and ground state.", "At its size, the gap in r²SCAN+rVV10 is typically 20 to 40% too narrow, by our tests, and can be under half the real one."]}, "run_times": {"this_property": ["Drawing of randomly displaced supercells: 1 s on 4 vCPUs (Intel Xeon).", "r²SCAN+rVV10 single point, 132 runs: from 7 s (30 atoms, 6 k-points) to 38 s (50 atoms, 12 k-points) on 16 vCPUs, summing to 39 min.", "r²SCAN DFPT permittivity and Born charges with their ground state (10 atoms, 90 k-points, further k-points of its own for the field's response): 61 s on 16 vCPUs (AMD EPYC).", "phono3py and FourPhonon, phonon Boltzmann transport with three-phonon scattering and randomly sampled four-phonon processes, after a fit of force constants to given forces (10 atoms, 990 three-phonon q-points): 4.0 min on 16 vCPUs (AMD EPYC).", "Together these used 12 vCPU-hours."]}}